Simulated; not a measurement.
{"material": "amorphous SiO₂/largely crystalline HfO₂ with an oxide layer of 75% Lu and 25% Sn", "family": "dipole layers between amorphous silica and largely crystalline hafnia", "design": {"dopant": "Sn", "codopant": "Lu", "share": 75}, "added_cations_1e14_per_cm2": {"Lu": 5.44, "Sn": 1.81}, "method": "Learned potentials made this structure. NEP89 quenched the two films, and PET-MAD relaxed them, and then, with every mass set to 25 u, melted the middle of the stack at 5000 K, held it at 3200 K for 4.5 ps, cooled it to 1400 K in 9 ps and then to 100 K, and relaxed it. r²SCAN at 500 eV (PAW, Γ point, dipole correction) then relaxed it for up to 12 steps, towards 0.12 eV/Å. Atoms tagged 0 stayed where the potentials put them, and those tagged 2 moved as one body. The undoped stacks' and crystalline oxides' values were calculated beforehand in the DFT code, with the same PAW files. A threshold shift is the vacuum step of a blank, which is the same stack with a layer of HfO₂, less this stack's.", "check_against_measurements": "This method missed its check: for six elements, differences between mean shifts were 0.32 V off, where 0.25 was allowed and predicting no change gives 0.44. That supports a large change's direction, and not its size. The other quantities are unchecked. No measured shift was compared for Lu. No measured shift was compared for Sn.", "limits": "There is no silicon channel, gate metal or fixed charge, and the layer was put at the interface by hand. The potentials have no explicit long-range electrostatics. PET-MAD's energies favour large dipoles more than r²SCAN's do, so it probably exaggerates differences between layers. The slab's free faces can set its gap. The melt's height is fixed by an assumed volume for each oxide, which the added thickness mostly repeats.", "note": "This is one small glass. Its step scatters from glass to glass by 0.6 to 1.2 V, depending on the layer, so only the mean of many is a prediction. A state's shares are as the DFT code divides it among the atoms, and another division would give other shares.", "zero_of_the_shifts": "The blank only adds HfO₂ to HfO₂, which should shift nothing, yet its vacuum step lies 0.26 ± 0.05 V from that of the stack with no layer, for an unknown cause. So the zero of these shifts is unsure by about that much, and those from the blank were mostly more negative than the measured ones.", "threshold_shift_of_all_cells_V": {"mean": -0.332, "standard_error": 0.072, "cells": 120, "mean_from_the_stack_with_no_layer": -0.061}, "r2SCAN": {"vacuum_step_hafnia_less_silica_eV": -0.728, "slab_gap_eV": 3.733, "highest_filled_state_shares": {"O": 0.95, "Si": 0.0, "Hf": 0.03, "Sn": 0.01, "Lu": 0.01}, "lowest_empty_state_shares": {"O": 0.59, "Si": 0.01, "Hf": 0.14, "Sn": 0.18, "Lu": 0.08}, "threshold_shift_V": -0.912, "largest_force_left_eV_per_angstrom": 0.099, "dopants": {"Lu": {"effective_coordination_number": 4.8, "oxygen_bond_angstrom": 2.167, "share_of_its_oxygens_on_Si": 0.33, "share_of_its_oxygens_on_Hf": 0.58}, "Sn": {"effective_coordination_number": 5.54, "oxygen_bond_angstrom": 2.08, "share_of_its_oxygens_on_Si": 0.08, "share_of_its_oxygens_on_Hf": 0.83}}, "Si_O_Si_bridges": 44, "oxygens_on_one_Si": 8, "O_O_bonds": 0}, "HSE06_on_that_structure": {"vacuum_step_hafnia_less_silica_eV": -0.762, "slab_gap_eV": 4.764}, "structure_from_the_learned_potentials": {"cell_angstrom": [10.5, 10.5, 29.0], "elements": "O O Si O Si O Si O O O O Si O Si O O Si O O O O O O Si O O O O Si O O O Si Si Si O O Si O O Si O Si O O Si Si O O Si O Si Si O Si Si O O O O O O O O O O O Si O O Si Si O O Hf Hf O O O Hf Hf O O O O Hf Hf O Hf O Hf Hf O O O O O O O Hf Hf O O O O O O O O O Hf Hf O O O Hf Hf O O Hf O Hf O O O O Hf O Hf Hf O Hf Hf O O O O O Hf O Hf O O O Sn O Lu O O O Lu O Lu O Lu O Lu Sn O O O O O O Lu", "tags": "000011001110110101010000001100001000010110110011101011110100011001001010111221221112122122212111212211112111122112121222212221112221122212121221111111111111111111111", "positions_angstrom": [[2.664, 7.051, 7.459], [5.564, 3.476, 7.93], [6.219, 0.589, 6.96], [2.446, 10.055, 8.87], [1.538, 1.979, 13.101], [6.112, 0.919, 10.457], [6.163, 3.412, 6.43], [1.375, 8.033, 5.426], [9.078, 9.604, 12.382], [6.693, 6.543, 10.058], [0.124, 7.615, 11.976], [8.824, 4.387, 7.248], [1.666, 3.566, 12.496], [5.797, 2.428, 11.059], [7.292, 1.156, 8.072], [0.831, 5.428, 10.861], [5.41, 6.345, 5.936], [4.138, 7.017, 9.837], [6.736, 7.254, 5.627], [0.407, 9.739, 10.468], [0.376, 8.959, 7.678], [8.032, 5.595, 7.928], [9.531, 3.603, 8.488], [0.558, 3.048, 8.51], [3.46, 4.846, 8.509], [6.916, 9.828, 6.226], [5.55, 2.502, 12.641], [4.897, 5.553, 11.946], [0.179, 8.973, 6.079], [4.008, 6.889, 5.242], [3.392, 2.081, 8.531], [5.607, 4.732, 5.613], [0.632, 3.919, 11.25], [7.649, 8.38, 6.418], [3.836, 6.4, 8.386], [9.908, 4.815, 6.107], [5.872, 1.86, 5.963], [0.142, 9.245, 12.032], [5.21, 6.528, 7.535], [1.339, 7.594, 9.619], [9.363, 1.913, 11.746], [7.77, 8.082, 8.028], [5.328, 6.781, 10.974], [9.29, 6.84, 9.828], [9.162, 8.438, 5.78], [3.307, 0.58, 7.908], [7.888, 6.784, 9.013], [1.137, 9.626, 13.236], [9.615, 3.528, 11.656], [0.934, 4.253, 6.002], [1.126, 1.854, 14.664], [4.21, 3.451, 8.794], [7.434, 1.529, 9.64], [8.879, 1.234, 10.339], [1.136, 9.133, 9.121], [8.231, 10.462, 13.447], [0.987, 2.714, 5.38], [4.508, 3.248, 10.418], [1.383, 4.032, 7.531], [1.86, 5.415, 5.369], [4.829, 0.07, 7.656], [1.128, 3.009, 10.002], [8.384, 1.541, 12.989], [2.594, 0.757, 6.453], [7.766, 3.491, 6.448], [7.108, 3.046, 10.266], [0.278, 0.039, 5.573], [2.464, 6.873, 5.839], [5.548, 8.019, 11.943], [0.528, 1.597, 7.762], [0.224, 6.882, 10.549], [1.073, 1.298, 6.232], [3.012, 1.37, 13.033], [2.455, 3.532, 20.21], [8.461, 5.521, 19.659], [2.458, 8.771, 23.337], [0.988, 8.774, 21.943], [1.969, 5.758, 18.9], [8.958, 8.782, 21.736], [2.46, 1.769, 23.336], [8.632, 8.935, 19.641], [9.959, 8.853, 18.062], [10.279, 6.849, 16.298], [1.312, 0.022, 23.758], [7.664, 3.731, 19.609], [2.459, 5.267, 23.334], [10.376, 3.52, 22.221], [4.998, 8.806, 18.018], [7.712, 5.272, 23.321], [3.757, 7.02, 23.707], [5.122, 7.021, 22.231], [3.488, 1.851, 19.598], [3.756, 0.02, 23.712], [1.852, 1.893, 18.096], [6.411, 0.705, 16.069], [7.37, 7.226, 19.641], [8.959, 1.771, 21.739], [0.864, 3.984, 16.585], [0.991, 5.27, 21.938], [5.12, 0.021, 22.234], [3.795, 5.193, 19.568], [4.912, 0.033, 20.058], [4.822, 1.678, 18.11], [4.438, 7.057, 20.148], [3.704, 8.775, 21.751], [6.841, 7.594, 15.644], [4.042, 9.544, 14.464], [4.992, 3.526, 20.062], [2.021, 8.451, 18.575], [6.234, 8.772, 21.938], [5.123, 3.52, 22.231], [1.164, 3.782, 18.741], [10.244, 3.222, 20.074], [6.236, 1.769, 21.944], [2.42, 0.101, 19.722], [10.377, 7.022, 22.22], [2.204, 10.345, 14.798], [9.009, 7.024, 23.689], [6.566, 0.019, 23.756], [7.711, 8.773, 23.323], [8.962, 5.273, 21.736], [0.616, 7.115, 18.27], [1.312, 3.521, 23.758], [9.007, 0.024, 23.699], [3.708, 1.768, 21.75], [10.066, 5.128, 18.42], [0.915, 10.498, 18.322], [5.28, 5.624, 18.122], [7.714, 1.77, 23.327], [10.374, 0.024, 22.224], [3.756, 3.517, 23.707], [6.127, 0.165, 18.129], [8.753, 1.816, 19.576], [6.236, 5.272, 21.937], [6.567, 3.525, 23.752], [1.314, 7.019, 23.752], [10.031, 7.114, 20.023], [9.007, 3.523, 23.692], [3.703, 8.899, 19.628], [3.708, 5.267, 21.75], [9.515, 4.952, 16.48], [0.99, 1.772, 21.942], [6.568, 7.023, 23.75], [10.112, 0.005, 20.076], [2.607, 2.938, 16.176], [7.522, 0.104, 19.752], [3.93, 3.935, 12.734], [0.362, 1.39, 12.128], [7.396, 1.883, 18.018], [8.901, 10.267, 14.927], [8.462, 1.565, 16.187], [1.205, 9.914, 16.398], [5.64, 8.352, 13.937], [3.776, 3.722, 14.772], [8.87, 8.506, 16.136], [7.549, 9.007, 17.745], [5.072, 1.059, 14.421], [6.353, 7.243, 17.67], [8.42, 3.571, 15.696], [9.819, 1.319, 17.866], [6.663, 10.136, 13.529], [3.432, 1.165, 15.813], [3.417, 3.838, 17.838], [7.905, 5.79, 17.537], [5.982, 3.521, 18.149]]}, "structure_after_r2SCAN": {"cell_angstrom": [10.5, 10.5, 29.0], "elements": "O O Si O Si O Si O O O O Si O Si O O Si O O O O O O Si O O O O Si O O O Si Si Si O O Si O O Si O Si O O Si Si O O Si O Si Si O Si Si O O O O O O O O O O O Si O O Si Si O O Hf Hf O O O Hf Hf O O O O Hf Hf O Hf O Hf Hf O O O O O O O Hf Hf O O O O O O O O O Hf Hf O O O Hf Hf O O Hf O Hf O O O O Hf O Hf Hf O Hf Hf O O O O O Hf O Hf O O O Sn O Lu O O O Lu O Lu O Lu O Lu Sn O O O O O O Lu", "tags": "000011001110110101010000001100001000010110110011101011110100011001001010111221221112122122212111212211112111122112121222212221112221122212121221111111111111111111111", "positions_angstrom": [[2.664, 7.051, 7.459], [5.564, 3.476, 7.93], [6.219, 0.589, 6.96], [2.446, 10.055, 8.87], [1.509, 2.126, 13.021], [6.129, 0.987, 10.477], [6.163, 3.412, 6.43], [1.375, 8.033, 5.426], [9.031, 9.719, 12.304], [6.687, 6.527, 10.033], [0.082, 7.712, 11.951], [8.824, 4.387, 7.248], [1.613, 3.722, 12.473], [5.82, 2.507, 11.05], [7.292, 1.156, 8.072], [0.855, 5.526, 10.82], [5.41, 6.345, 5.936], [4.121, 7.056, 9.814], [6.736, 7.254, 5.627], [0.357, 9.818, 10.414], [0.376, 8.959, 7.678], [8.032, 5.595, 7.928], [9.531, 3.603, 8.488], [0.558, 3.048, 8.51], [3.46, 4.846, 8.509], [6.916, 9.828, 6.226], [5.58, 2.654, 12.62], [4.901, 5.701, 11.955], [0.179, 8.973, 6.079], [4.008, 6.889, 5.242], [3.392, 2.081, 8.531], [5.607, 4.732, 5.613], [0.616, 4.027, 11.199], [7.649, 8.38, 6.418], [3.836, 6.4, 8.386], [9.908, 4.815, 6.107], [5.872, 1.86, 5.963], [0.095, 9.348, 11.981], [5.21, 6.528, 7.535], [1.341, 7.661, 9.627], [9.343, 2.054, 11.653], [7.77, 8.082, 8.028], [5.336, 6.874, 10.925], [9.283, 6.87, 9.818], [9.162, 8.438, 5.78], [3.307, 0.58, 7.908], [7.887, 6.787, 9.005], [1.098, 9.77, 13.156], [9.582, 3.666, 11.553], [0.934, 4.253, 6.002], [1.099, 1.999, 14.576], [4.21, 3.451, 8.794], [7.432, 1.575, 9.621], [8.901, 1.319, 10.263], [1.118, 9.18, 9.112], [8.181, 10.621, 13.33], [0.987, 2.714, 5.38], [4.513, 3.295, 10.41], [1.383, 4.032, 7.531], [1.86, 5.415, 5.369], [4.829, 0.07, 7.656], [1.146, 3.08, 9.991], [8.315, 1.694, 12.853], [2.594, 0.757, 6.453], [7.766, 3.491, 6.448], [7.11, 3.109, 10.212], [0.278, 0.039, 5.573], [2.464, 6.873, 5.839], [5.585, 8.185, 11.778], [0.528, 1.597, 7.762], [0.211, 6.961, 10.535], [1.073, 1.298, 6.232], [2.995, 1.562, 12.899], [2.411, 3.898, 20.009], [8.475, 5.844, 19.448], [2.428, 9.146, 23.126], [0.957, 9.149, 21.732], [1.959, 6.106, 18.642], [8.928, 9.157, 21.525], [2.43, 2.144, 23.125], [8.599, 9.28, 19.454], [9.909, 9.184, 17.878], [10.273, 7.183, 16.081], [1.282, 0.397, 23.546], [7.634, 4.08, 19.423], [2.429, 5.642, 23.123], [10.346, 3.895, 22.01], [4.968, 9.155, 17.814], [7.682, 5.647, 23.11], [3.727, 7.395, 23.495], [5.092, 7.396, 22.02], [3.478, 2.231, 19.388], [3.726, 0.395, 23.5], [1.83, 2.224, 17.884], [6.422, 0.99, 15.894], [7.352, 7.541, 19.444], [8.929, 2.146, 21.528], [0.864, 4.294, 16.362], [0.96, 5.645, 21.727], [5.09, 0.396, 22.022], [3.757, 5.562, 19.372], [4.9, 0.403, 19.842], [4.815, 2.038, 17.893], [4.43, 7.421, 19.931], [3.674, 9.15, 21.539], [6.823, 7.87, 15.496], [4.014, 9.7, 14.348], [4.957, 3.898, 19.86], [1.97, 8.8, 18.475], [6.204, 9.147, 21.726], [5.093, 3.895, 22.019], [1.146, 4.145, 18.52], [10.208, 3.606, 19.855], [6.206, 2.144, 21.733], [2.412, 0.477, 19.527], [10.347, 7.396, 22.008], [2.188, 10.506, 14.705], [8.979, 7.399, 23.478], [6.536, 0.394, 23.544], [7.681, 9.148, 23.111], [8.932, 5.648, 21.524], [0.595, 7.471, 18.067], [1.282, 3.896, 23.546], [8.977, 0.399, 23.488], [3.678, 2.143, 21.539], [10.062, 5.484, 18.187], [0.887, 10.827, 18.168], [5.204, 5.974, 17.873], [7.684, 2.145, 23.115], [10.344, 0.399, 22.012], [3.726, 3.892, 23.495], [6.116, 0.515, 17.95], [8.731, 2.186, 19.362], [6.206, 5.647, 21.725], [6.537, 3.9, 23.54], [1.284, 7.394, 23.541], [10.013, 7.458, 19.818], [8.977, 3.898, 23.481], [3.686, 9.266, 19.43], [3.678, 5.642, 21.539], [9.525, 5.289, 16.247], [0.96, 2.147, 21.73], [6.538, 7.398, 23.539], [10.089, 0.355, 19.873], [2.593, 3.147, 16.056], [7.514, 0.473, 19.542], [3.903, 4.051, 12.662], [0.326, 1.532, 12.063], [7.388, 2.259, 17.787], [8.888, 10.53, 14.791], [8.464, 1.892, 15.975], [1.188, 10.112, 16.287], [5.582, 8.468, 13.802], [3.783, 3.93, 14.688], [8.814, 8.787, 15.99], [7.495, 9.334, 17.588], [5.057, 1.199, 14.302], [6.325, 7.57, 17.519], [8.483, 3.886, 15.439], [9.811, 1.664, 17.663], [6.625, 10.261, 13.409], [3.404, 1.359, 15.669], [3.391, 4.134, 17.677], [7.877, 6.089, 17.341], [5.96, 3.89, 17.947]]}, "run_times": ["melt and quench of 2 cells with the learned potential PET-MAD, 64 runs (165 atoms): 3,863 to 7,156 s each on 4 vCPUs (AMD EPYC).", "r²SCAN relaxation, 128 runs (165 atoms): 141 to 1,082 s each on 16 vCPUs (AMD EPYC, Intel Xeon).", "HSE06 single point, 4 runs (165 atoms): 471 to 678 s each on 16 vCPUs (AMD EPYC)."]}